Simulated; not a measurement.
{"formula": "Ti6CoSb2", "space_group": "P-62m", "property": "relaxed structure and formation energy", "method": {"name": "r²SCAN", "program": "dft", "known_error": "On magnetic metals in our tests, it missed measured formation enthalpies by 0.08 eV per atom and volumes by 2% on average. Its competing phases and elements may have used any of our builds. Put on one zero, their energies agreed within 0.13 meV per atom in nine of ten, but about one magnetic run in fifty ended in another state."}, "notes": ["A learned potential took the relaxation's first steps, and DFT finished it. No distortion of lower symmetry was looked for, except any that an order of spins or orbitals brings, so the crystal may be unstable against one.", "The values with spin–orbit coupling rest on a further run, with no atom moved and the spins started along c. All the others leave it out.", "The hull is built from a list of measured and predicted phases of these elements, in the same method. Most of those were relaxed by a learned potential and then loosely by DFT, which in a few left the potential's cell as it was.", "In our tests the cohesive energies of 22 transition metals missed by 0.4 eV per atom on average, and a compound carries its elements' errors in proportion.", "The states at the Fermi level are averaged over about 0.1 eV.", "A label such as Ti1 counts that element's sites, in the structure's order.", "The formation energy is relative to ω-Ti (lower in r²SCAN than its usual form), ferromagnetic fcc Co (lower in r²SCAN than its usual form) and rhombohedral Sb.", "Our list of phases has no other structure of this formula, so none was compared.", "r²SCAN puts the magnetic metals Cr, Fe and Co too low in energy beside many of their compounds, so one that has been made can seem unstable, most of all where that element is among its competing phases. In our tests, the formation energies of CoSb, Co₂P, Zr₂Co, HfCo₂, FeGe, FeSi and Cr₃Si lay about 0.1 to 0.2 eV per atom above measured ones, but those of Pt's alloys with Cr or Fe (CrPt₃, FePt, FePt₃ and Fe₃Pt) lay about as far below."], "caution": "Some of these results are doubtful; see the notes after them.", "structure": {"cell": {"a": 7.273, "c": 3.412}, "sites": [["Ti", "3f", 0.391, 0, 0], ["Ti", "3g", 0.7633, 0, 0.5], ["Co", "1a", 0, 0, 0], ["Sb", "2d", "1/3", "2/3", 0.5]], "relaxed_in": "r²SCAN", "before_relaxation": {"source": "a calculated one from the Open Quantum Materials Database", "space_group": "P-62m", "cell": {"a": 7.295, "c": 3.387}, "sites": [["Ti", "3f", 0.3897, 0, 0], ["Ti", "3g", 0.7623, 0, 0.5], ["Co", "1a", 0, 0, 0], ["Sb", "2d", "1/3", "2/3", 0.5]]}}, "values": {"formation_energy_eV_per_atom": -0.457, "energy_above_hull_meV_per_atom": 15, "cohesive_energy_eV_per_atom": 4.67, "band_gap_eV": 0.0, "states_at_fermi_level_per_eV_per_atom": 0.58, "unenhanced_sommerfeld_coefficient_mJ_per_K2_per_mol_of_atoms": 1.36, "density_g_per_cm3": 6.26, "volume_Å3_per_atom": 17.37, "magnetic_order": "antiferromagnetic", "kind_of_order_is_decided_in_this_method": true, "net_moment_μB_per_formula_unit": 0.0, "formation_energy_with_spin_orbit_eV_per_atom": -0.456, "band_gap_with_spin_orbit_eV": 0.0, "states_at_fermi_level_with_spin_orbit_per_eV_per_atom": 0.58, "dimensions_of_bonding": 3, "is_polar": false, "nearest_neighbours_Å": {"Ti–Co": 2.42, "Ti–Sb": 2.82}, "neighbours": {"Ti1": "4 Sb at 2.82 Å, 1 Co at 2.84 Å and 8 Ti (4 at 3.01, 2 at 3.20 and 2 at 3.41 Å)", "Ti2": "2 Co at 2.42 Å (89° apart), 2 Sb at 2.84 Å and 10 Ti at 2.98 to 3.41 Å", "Co": "9 Ti (6 at 2.42 and 3 at 2.84 Å)", "Sb": "9 Ti (6 at 2.82 and 3 at 2.84 Å)"}, "shortest_distances_of_other_pairs_Å": {"Co–Co": 3.41, "Sb–Sb": 3.41}, "lowest_mixture_of_other_formulas": [{"formula": "Ti3Sb", "space_group": "Pm-3n", "share_of_atoms": 0.444, "formation_energy_eV_per_atom": -0.444, "structure_is_from": "the Materials Project"}, {"formula": "Ti2Sb", "space_group": "Cmce", "share_of_atoms": 0.333, "formation_energy_eV_per_atom": -0.551, "structure_is_from": "our own calculations"}, {"formula": "TiCo", "space_group": "Pm-3m", "share_of_atoms": 0.222, "formation_energy_eV_per_atom": -0.408, "structure_is_from": "the Materials Project"}], "energy_above_that_mixture_meV_per_atom": 15}, "notes_on_the_results": {"notes": ["The relaxed crystal is itself among the listed phases, one built by analogy with a form of Hf₆CoSb₂.", "DFT often gives a metal weak moments that the real one lacks, so this one's may not be real."]}, "run_times": {"relaxation_and_ground_state": ["The learned potential PET-OMat, first guess at the structure, which DFT may not use (9 atoms): 8 s on 4 vCPUs (AMD EPYC).", "r²SCAN single point, 9 runs: from 13 s (9 atoms, 275 k-points, light settings) to 77 s (18 atoms, 150 k-points, spin-polarised, light settings) on 4 vCPUs (Intel Xeon), summing to 4.5 min.", "r²SCAN single point, 4 runs (18 atoms): from 16 s (216 k-points, light settings) to 2.4 min (300 k-points, spin-polarised) on 16 vCPUs, summing to 3.4 min.", "r²SCAN relaxation, 2 runs (9 atoms, 275 k-points): 27 s (5 steps) and 28 s (6 steps) on 4 vCPUs (Intel Xeon).", "r²SCAN relaxation (18 atoms, 135 k-points, spin-polarised, 5 steps): 37 s on 16 vCPUs (AMD EPYC).", "r²SCAN single point with band energies (18 atoms, 300 k-points, bands at 141 k-points, spin-polarised): 81 s on 16 vCPUs (AMD EPYC).", "r²SCAN single point with density of states (18 atoms, 75 k-points, 600-point k-mesh for the density of states, spin-polarised): 26 s on 16 vCPUs (AMD EPYC).", "r²SCAN+SOC single point with density of states (18 atoms, 75 k-points, 600-point k-mesh for the density of states): 2.4 min on 16 vCPUs (Intel Xeon).", "Together these used 2.5 vCPU-hours."]}}